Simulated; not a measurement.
{"property": "binding of a point defect to a dislocation", "host": "AlN", "host_structure": "wurtzite", "dislocation": "threading mixed (a+c) dislocation", "burgers_vector": "1/3⟨11-23⟩, 5.87 Å long", "line": "[0001]", "glide_plane": "{1-100}", "form": "a bonding that the learned potential proposed, split or spread over 8 Å", "defect": "C in place of N", "series": ["Substitutes for N, and its vacancy, at the threading mixed (a+c) dislocation in AlN, by defect", "C in place of N at the dislocations of AlN, by dislocation"], "definition": "The defect's energy in the perfect crystal less that at its best place found at the core, each over the same cell without it, so that a positive value means attraction. The defect is defined by the atoms added and removed, and may take any shape. The main value has the Fermi level at the middle of each method's own gap, and on each side the charge that HSE06 makes stable there, among those found. The cores' own bands keep their filling.", "cell": "A periodic cell of 672 atoms, 10.0 Å long along the line, has two straight dislocations of opposite sign. Each lies 17 Å from the nearest other, and the cell was strained to cancel its mean stress, except along the line. One dislocation takes the defect.", "method": "Plane-wave PAW DFT in our DFT code, at 0 K, with no vibrations or spin–orbit coupling. Every run has a cutoff of 330 eV (the middle of its fade, and below the program's default for many elements) and Gaussian smearing of 0.01 eV. r²SCAN relaxed the structures, at its own lattice. The values in HSE06 and a dielectric-dependent r²SCAN hybrid (23.6% exact exchange, which is 1/ε∞ in r²SCAN) are single points on those. Each supercell's energy follows our DFT code's search for lower electronic states, magnetic ones included. The reference is a perfect supercell of 672 atoms with the same length along the line. Forces are under 0.02 eV/Å, at the k-point (¼, ¼, ¼). Charged cells have Kumagai and Oba's correction, with r²SCAN's static permittivity (a mean of 8.2), and the two cells are aligned by the potential at the atoms farthest from the cores. A charge counts only where our own test finds its carriers bound to the defect, and not spread through the cell or along a core. A carrier that only a hybrid's own relaxation would trap is missed.", "search": "At the core the learned potential PET-MAD made 65 relaxations, from unlike sites and from random leaps. At each charge of the main search another learned potential relaxed 45 starts. DFT relaxed 30 structures: the lowest of those and some sites picked for their strain or bonding, and at other charges its own lowest and some with a bond opened. The perfect crystal was searched likewise, with 6 in DFT.", "known_errors": "This kind of calculation missed its small check against measurements. In Si, r²SCAN binds neutral O 44% and neutral B 90% more strongly than measured, and neutral Au 53% more weakly, though measurements average over sites. A weaker check of sites, mostly against images of nitride alloys, passed with 9 of 10: in eight cases in GaN, AlN and diamond (four from one experiment) r²SCAN puts the solute on the observed side of the core, as its size alone would, and in GaN it picks the dislocation that gathers more Al, but not the one that gathers more Mg. Binding energies in other hosts, and the charge levels, are unchecked. In 15 repeats, a cell with 1.8 times the atoms changed r²SCAN's binding by 0.025 eV (3%) on average, and by up to 0.08 eV (20%) for a charged dopant in GaAs. In 5, a longer line changed it by 0.016 eV (1%) on average. In 29 random cases, two searches from different seeds, one twice as wide and neither with exchanges of atoms, gave main values within 0.05 eV in 25. For a vacancy and an interstitial in SiC they differed by 0.6 and 0.7 eV (19 and 66%). In 6 cases the energy at some charge differed by over 0.1 eV, so the other charges and the levels are less sure. On 67 bindings in 14 semiconductors, r²SCAN in VASP differed by 0.024 eV (2%) on average, and at most by 0.18 eV (43%), for Cu in InP. That leaves out five in which VASP ended in another spin state, and those in which it gave no value. In 58 tests of r²SCAN, PBEsol and RPBE on small cells, these settings gave forces within 0.5% of those at 600 eV with the default cores.", "charge": {"at_the_core": -1, "in_the_perfect_crystal": -1}, "binding_energy_eV": {"dielectric-dependent r²SCAN hybrid": 1.1}, "charge_levels": {"about": "Transitions between the charges that count, in eV above the perfect crystal's valence edge, so with no shallow, hydrogen-like ones. HSE06 has only the charges that r²SCAN makes stable in or near its gap, at the core or in the crystal. The core's are given only within the window in which the clean core stays neutral, as judged by the clean array's bands and by opening or forming a bond to trap two carriers, with like trials of one. Here it's narrowed by a deeper trap, which separate runs found by relaxing a guest's charged form without the guest.", "r²SCAN": {"crystal's_gap": 4.91, "in_the_perfect_crystal": {"+1/0": 0.23, "0/−1": 1.21}, "window": [0.9, 3.23], "at_the_core": {"+1/0": 1.58, "0/−1": 2.07}, "binding_eV_with_the_Fermi_level_at_the_window's_ends": [2.67]}, "HSE06": {"crystal's_gap": 5.59, "in_the_perfect_crystal": {"+1/0": 0.68, "0/−1": 1.67}, "window": [1.35, 3.78], "at_the_core": {"+3/+1": 1.49, "+1/0": 2.38, "0/−1": 2.52}, "binding_eV_with_the_Fermi_level_at_the_window's_ends": [3.25]}}, "structures_in_r²SCAN": {"about": "Of the main states. Atoms are given in Å from the guest, with z along the line, and at the core y normal to {1-100}. The crystal's nearest neighbours are 1.89 Å apart. A Löwdin charge depends on its basis, and suits only a comparison of the two places.", "clean_core": {"period_ang": 4.98, "in_4.98_ang_of_line": {"rings_of_3_4_5_or_7_atoms": {"4": 2}, "atoms_without_their_four_usual_neighbours": {"Al bonded to 3 N": 2, "N bonded to 3 Al": 2}}, "shortest_and_longest_bonds_ang": {"Al–N": [1.78, 2.21]}, "least_and_greatest_bond_angle_deg": [82, 145]}, "at_the_core": {"ang_from_the_core's_middle": 2.2, "side": "the extra half-plane's (compressed)", "clean_site's_Voronoi_volume_percent_over_the_crystal's": -2.6, "clean_site's_neighbours": {"Al": 4}, "electron's_potential_energy_at_the_clean_site_over_the_far_atoms'_eV": -0.23, "nearest_atoms": "5 Al at 1.95–2.14 Å", "ang_off_its_site": 0.25, "host_atoms_that_moved_over_0.3_bonds": 0, "Lowdin_charge_e": -1.11, "moment_added_to_the_cell_muB": 0.0, "charge_correction_eV": 0.06, "atoms": ["C 0.00 0.00 0.00", "Al 0.05 -0.27 -1.93", "Al 1.73 0.47 0.86", "Al -1.85 -0.33 0.70", "Al 0.02 -1.99 0.51", "Al -0.65 2.02 -0.28", "N -0.84 2.19 1.51", "N -1.75 -2.19 0.14", "N 1.73 0.46 -2.29", "Al 0.04 -0.26 3.00", "N -1.85 -0.33 -2.43", "N 2.12 2.25 0.63", "N -0.01 -2.08 2.40", "N -1.86 -0.32 2.59", "Al -1.71 -2.09 -1.73", "Al 2.11 2.11 -1.25", "N 3.20 -0.52 0.07", "N 1.74 0.49 2.75", "N 0.00 -2.08 -2.61"]}, "in_the_perfect_crystal": {"nearest_atoms": "4 Al at 1.89–1.91 Å", "ang_off_its_site": 0.01, "host_atoms_that_moved_over_0.3_bonds": 0, "Lowdin_charge_e": -1.23, "moment_added_to_the_cell_muB": 0.0, "charge_correction_eV": 0.06, "atoms": ["C 0.00 0.00 0.00", "Al -1.56 0.90 0.57", "Al 1.56 0.90 0.57", "Al 0.00 -1.80 0.57", "Al 0.00 0.00 -1.91", "Al 0.00 0.00 2.98", "N -1.59 0.92 2.49", "N 1.59 0.92 2.49", "N 0.00 -1.83 2.49", "N -1.57 0.90 -2.55", "N 0.00 -1.81 -2.55", "N 1.57 0.90 -2.55", "N 3.15 0.01 -0.02", "N 1.58 2.72 -0.02", "N 1.57 -2.73 -0.02", "N -3.15 0.01 -0.02", "N -1.58 2.72 -0.02", "N -1.57 -2.73 -0.02"]}}, "run_times": ["r²SCAN relaxation of the host alone in the dipole's cell, with a search for lower electronic states, in our DFT code (672 atoms): 486 s on 16 vCPUs (AMD EPYC).", "a search of a defect's sites and shapes, with the learned potential PET-MAD, 2 runs (672 atoms): 324 to 325 s each on 16 vCPUs (AMD EPYC).", "r²SCAN relaxation of the defect in the dipole's cell, with a search for lower electronic states, in our DFT code, 30 runs (672 atoms): 22 to 120 s each on one H100.", "relaxations with a learned potential, and not DFT, 9 runs (672 atoms): 6 to 27 s each on one shared H100.", "r²SCAN relaxation of the host after the guest has left, in the dipole's cell, with a search for lower electronic states, in our DFT code, 9 runs (672 atoms): 23 to 43 s each on one H100.", "HSE06 single point of the defect in the dipole's cell, with a search for lower electronic states, in our DFT code, 4 runs (672 atoms): 39 to 44 s each on one H100.", "HSE06 single point of the host alone in the dipole's cell, with a search for lower electronic states, in our DFT code (672 atoms): 36 s on one H200.", "r²SCAN relaxation of carriers that the clean core traps, in the dipole's cell, with a search for lower electronic states, in our DFT code, 10 runs (672 atoms): 602 to 3,922 s each on 16 vCPUs (AMD EPYC, Intel Xeon).", "HSE06 single point of carriers that the clean core traps, in the dipole's cell, with a search for lower electronic states, in our DFT code, 2 runs (672 atoms): 37 to 50 s each on one H200.", "r²SCAN relaxation of the host after the guest has left, in the dipole's cell, with a search for lower electronic states, in our DFT code (672 atoms): 1,086 s on 16 vCPUs (Intel Xeon).", "HSE06 single point of carriers that the clean core traps, in the dipole's cell, with a search for lower electronic states, in our DFT code, 4 runs (672 atoms): 1,436 to 2,015 s each on 32 vCPUs (Intel Xeon).", "dielectric-dependent r²SCAN hybrid single point of the defect in the dipole's cell, with a search for lower electronic states, in our DFT code (672 atoms): 53 s on one H100.", "dielectric-dependent r²SCAN hybrid single point of the host alone in the dipole's cell, with a search for lower electronic states, in our DFT code (672 atoms): 53 s on one H200.", "r²SCAN relaxation of the host alone in the perfect supercell, with a search for lower electronic states, in our DFT code (672 atoms): 371 s on 16 vCPUs (AMD EPYC).", "r²SCAN relaxation of the defect in the perfect supercell, with a search for lower electronic states, in our DFT code, 6 runs (672 atoms): 23 to 490 s each on one H100.", "HSE06 single point of the defect in the perfect supercell, with a search for lower electronic states, in our DFT code, 3 runs (672 atoms): 40 to 107 s each on one H100.", "HSE06 single point of the host alone in the perfect supercell, with a search for lower electronic states, in our DFT code (672 atoms): 45 s on one H200.", "dielectric-dependent r²SCAN hybrid single point of the defect in the perfect supercell, with a search for lower electronic states, in our DFT code (672 atoms): 52 s on one H100.", "dielectric-dependent r²SCAN hybrid single point of the host alone in the perfect supercell, with a search for lower electronic states, in our DFT code (672 atoms): 54 s on one H200."]}